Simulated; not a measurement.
{"formula": "LaSc2Pt4Al", "space_group": "R-3m", "property": "orbital make-up of the electronic states", "method": {"name": "r²SCAN, with Löwdin's projections of the states", "program": "our DFT code", "known_error": "In our tests on 61 crystals, our DFT code and VASP agreed within 0.05 eV on a centre and 1 point on a share nine times in ten, but another choice of orbitals often changes a share by 10 to 60% of itself, and typically moves a centre by 0.1 eV, or by 0.3 for an early metal's d and 0.7 for a metal's p."}, "notes": ["Our DFT code projects the states on free atoms' orbitals, made orthogonal by Löwdin's method, and our own script averages over energy, so counts and shares are approximate.", "A shell's centre is the mean energy of the middle 80% of its filled states, over all its element's atoms, and its marks are the means around their 10% and 90% points. Its count includes its share of the bonds, so a formally empty shell has one too.", "Energies are from the Fermi level, and states are counted down to −12 eV, or −17 for La 5d, Sc 3d and Al 3p. A shell may have gaps between its marks, so its centre is a mean and needn't be a level. Weight in a distant band can pull a mark far out, and the centre too.", "Densities of states are of both spins, and are converged to about 5%, except beside narrow peaks and in dips. Those at the Fermi level are averaged over about 0.1 eV, so beside a steep edge they take in its tail.", "The rest of the states lies in shells that aren't named, such as most elements' outer s, or in no orbital, as between the atoms. Most metals' empty p shells aren't projected on, so their neighbours' counts and shares take in part of that weight.", "The d shells of La and Sc are wide enough to take in part of the neighbours' states, so their weight in the filled states and at the Fermi level can be too high.", "The f shell of La is empty in the free atom, so its count is mixed in from other states, and its weight in the filled states and at the Fermi level depends much on the projection.", "These states are calculated without spin–orbit coupling, which would split Pt 5d."], "caution": "The crystal's structure or ground state is in some doubt; see the notes after the results.", "values": {"filled_shells": {"La 5d": {"electrons_per_atom": 2.1, "centre_eV": -2.28, "lower_mark_eV": -4.8, "upper_mark_eV": -0.3}, "La 4f": {"electrons_per_atom": 0.2, "centre_eV": -1.92, "lower_mark_eV": -4.1, "upper_mark_eV": -0.2}, "Sc 3d": {"electrons_per_atom": 1.8, "centre_eV": -2.93, "lower_mark_eV": -5.5, "upper_mark_eV": -0.3}, "Pt 5d": {"electrons_per_atom": 9.0, "centre_eV": -3.64, "lower_mark_eV": -5.1, "upper_mark_eV": -2.1}, "Al 3p": {"electrons_per_atom": 2.3, "centre_eV": -4.34, "lower_mark_eV": -6.5, "upper_mark_eV": -0.4}}, "states_at_the_fermi_level_per_eV_per_atom": 0.75, "mean_states_per_eV_per_atom_in_ranges_from_the_fermi_level": {"−1.5 to 0 eV": 0.48, "−0.3 to 0 eV": 0.56, "0 to 0.3 eV": 0.66, "0 to 1.5 eV": 0.53}, "shares_at_the_fermi_level_percent": {"Sc 3d": 33, "La 5d": 19, "Al 3p": 13, "Pt 5d": 11, "La 4f": 2, "the rest": 23}, "states_at_the_fermi_level_per_eV_per_atom_of_its_element": {"La 5d": 1.15, "La 4f": 0.098, "Sc 3d": 0.98, "Pt 5d": 0.16, "Al 3p": 0.76}}, "structure": {"cell": {"a": 4.504, "c": 26.395}, "sites": [["La", "3a", 0, 0, 0], ["Sc", "6c", 0, 0, 0.2372], ["Pt", "6c", 0, 0, 0.1352], ["Pt", "6c", 0, 0, 0.4027], ["Al", "3b", 0, 0, 0.5]], "relaxed_in": "r²SCAN", "starting_structure": "a calculated one from the Alexandria database"}, "ground_state": {"method": "r²SCAN", "program": "our DFT code", "energy_above_hull_meV_per_atom": 53, "magnetic_order": "none"}, "notes_on_the_results": {"notes": ["Within 1.5 eV of the Fermi level the density of states, per eV and atom and averaged over about 0.1 eV, is highest (0.94) at the upper end of that range. Within 1.5 eV of the Fermi level it is lowest (0.12) at +0.45 eV.", "The remaining notes are on the crystal's structure and ground state.", "Spin–orbit coupling takes the ground state's density of states at the Fermi level from 0.75 to 0.49 per eV per atom. So large a change may come from a sharp peak, and is then unreliable."]}, "run_times": {"this_property": ["Our DFT code, r²SCAN single point with density of states (8 atoms, 9×9×9 k-mesh, 17×17×17 k-mesh for the density of states): 29 s on 16 vCPUs (AMD EPYC)."]}}